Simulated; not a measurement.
{"what": "The least recoil energy that knocks SiCl off a surface, as in sputtering and in the ion step of plasma atomic layer etching", "surface": "Si(111), with one H on each top Si atom, then modified (H replaced by Cl: 1 in the cell, or 0.9 per nm²)", "kick": "It's given to the group SiCl, led by its Si, along the outward normal. All its atoms get the same velocity, whereas a real collision usually hits one. Of a recoil of the Si alone, only 44% would be the motion of the group as a whole, so its threshold could be quite different.", "series": "Other records change the material, its ending, the modifier, its coverage, the kicked atoms or the angle.", "method": "Born–Oppenheimer molecular dynamics in plane-wave PAW DFT, with r²SCAN in VASP, a cutoff of 400 eV and no dipole correction. It has a shifted 2×2 mesh, Gaussian smearing of 0.08 eV, whose free energy it follows, and the PAW files Cl, H and Si.", "search": "The kicked atoms are given one common velocity, and the rest start still, at 0 K. Velocity Verlet moves them on VASP's forces, with no thermostat and a time step that keeps each move under about 0.1 Å. As bonds stretch, the electrons are solved again from spin-polarised starts, and a lower state is taken. A trial near the threshold then goes back to about where that state became the lower. The energy that it still gains is added to the outward motion of the kicked atoms and their ligands. A trial ends once the leading atom has turned back, or has come clear, with whatever it carries, by 2.5 Å more than the covalent radii's sum and at least 4 Å, or by 0.8 Å less once it's over the whole slab and pulled by under 0.2 eV/Å. One that does neither in 1.6 ps or 700 steps, or that nears the slab's next image, counts as not leaving. One that is clear counts as leaving if it has energy to spare. That is its kinetic energy along the normal, less the binding that remains and the numerical drift of the total energy, of which a hot molecule, or one with atoms that weren't kicked, is charged only its rise's share. The binding comes from the slab and the fragment calculated apart, each neutral and as it stands. Kicks are tried until one that takes it off and one that doesn't lie within 6%. That assumes that a stronger kick never does less, which can fail where the atom runs into others or can take them with it. Where that seemed likely, a weaker kick was tried too.", "limits": "This is one site and one direction, and counts only the first flight. What leaves is taken to be neutral, and the electrons stay in their lowest state that was found. Their total spin is free to change, which a real flight may be too quick for, and would then cost more. There are no vibrations, which would spread the threshold, and no spin–orbit coupling, which would lower it for a heavy open-shell atom. It isn't the ion energy at which sputtering begins, since an ion passes on only part of its energy, and that has to be turned outwards.", "check_against_measurements": "Three thresholds in r²SCAN were checked against electron-beam damage. A threshold's largest part is the energy to free an atom, which was checked by 24 elements' cohesive energies, without zero-point or spin–orbit terms. In r²SCAN those are a mean of 0.36 eV (6%) off, and the differences between elements 0.51 eV (25%), of which 94% have the right sign. The three thresholds meet the marks that were set beforehand, but those differences miss theirs, of 20%, so a comparison between elemental solids is rough. Si's own cohesive energy is 4.67 eV, 0.2% over its sublimation enthalpy at 298 K (CODATA, 1989). Its bonds to other elements weren't checked.", "slab": "ClH₁₇Si₅₄, over 115 Å². The slab was cut from the bulk crystal, with 3 bilayers and an H-capped back. The lowest bilayer and its H are held. The modified layer is the lowest, in r²SCAN+rVV10 in our DFT code, of those that learned potentials proposed after 4,527 trial structures. A plasma leaves a layer that is less ordered, and often thicker. Its lattice is r²SCAN+rVV10's, from our DFT code. Its free atoms were relaxed in r²SCAN in VASP, to a largest force of 0.02 eV/Å.", "threshold_in_r²SCAN": {"eV": 9.27, "between_eV": [9.12, 9.622], "found": "where the spare energy vanishes, by interpolation", "the_Si_leaves_just_above_it_as": "SiCl", "ratio_to_the_frozen_removal_energy": 1.47}, "the_kicked_atoms": {"about": "In r²SCAN, before the kick. Bonds are judged by distance, up to 1.25 times the covalent radii's sum, but none is counted between a compound's cations, and only one for an H on a non-metal. Bader's charges scatter by about 0.1 e between like atoms, and divide a bond between the host's own atoms unreliably.", "kicked_mass_Da": 63.5, "depth_of_the_Si_under_the_highest_atom_Å": 2.09, "bonds_to_the_rest_Å": {"Si–Si": [2.35, 2.35, 2.35]}, "bonds_within_the_group_Å": {"Si–Cl": [2.09]}, "Bader_charges_e": {"the_kicked_Si": 0.46, "the_whole_group": -0.29, "mean_of_the_atoms_that_hold_it": {"Si": 0.04}}, "the_slab's_gap_on_these_k_points_eV": 1.46}, "frozen_removal_energy": {"about": "The energy to take the kicked atoms far away with every atom frozen, theirs and the slab's, as single points on the r²SCAN structure. The slab and the free atoms are each neutral, and each the lowest that a few starting spins led to. The other methods start from r²SCAN's electronic states, and only rVV10 has long-range dispersion. Nothing relaxes, so it's more than a desorption energy.", "eV": {"r²SCAN": 6.3, "r²SCAN+rVV10": 6.54, "PBEsol": 6.13, "RPBE": 5.36, "HSE06": 6.43}, "the_methods": "agree that it costs energy", "spread_eV": 1.18, "spread_%_of_r²SCAN's": 18.8, "moments_in_r²SCAN_μB": {"free SiCl": 1, "the slab that is left": 0.0}, "note": "A level of the slab's is partly filled, by the smearing or at only some k-points, so its moment isn't an isolated vacancy's."}, "trials_in_r²SCAN": [{"kick_eV": 9.12, "outcome": "SiCl comes clear, but would fall back", "after_fs": 189, "steps_calculated": 91, "highest_rise_of_the_group's_centre_Å": 3.33, "kinetic_energy_along_the_normal_eV": 0.02, "binding_that_remains_eV": 0.17, "spare_eV": -0.19, "gained_by_changes_of_spin_state_eV": 0.01, "drift_of_the_total_energy_%_of_the_kick": 1.4}, {"kick_eV": 9.622, "outcome": "SiCl leaves", "after_fs": 142, "steps_calculated": 68, "highest_rise_of_the_group's_centre_Å": 3.73, "kinetic_energy_along_the_normal_eV": 0.65, "binding_that_remains_eV": 0.13, "spare_eV": 0.45, "gained_by_changes_of_spin_state_eV": 0.03, "drift_of_the_total_energy_%_of_the_kick": 1.1}], "the_slowest_flight_that_left": {"about": "In r²SCAN, after the kick of 9.622 eV. The rise, the kinetic energy and the pull are along the normal, for the centre of mass of the kicked atoms with any ligands that hung on them, less any that have broken away. Their moment is that within the PAW spheres, which hold only part of it.", "columns": ["fs", "rise_Å", "kinetic_energy_eV", "the_cell's_potential_energy_eV", "pull_back_eV_per_Å", "moment_μB"], "rows": [[9.68, 0.51, 8.7, 0.9, 3.42, 0.0], [20.16, 1.02, 6.52, 2.75, 4.84, 0.0], [33.89, 1.56, 4.01, 4.81, 3.87, 0.0], [49.26, 2.05, 2.63, 6.12, 2.25, 0.17], [69.06, 2.54, 1.63, 7.26, 1.96, 0.11], [93.26, 3.01, 0.9, 8.01, 0.92, 0.22], [126.26, 3.51, 0.7, 7.12, 0.22, 0.3]], "hardest_pull_eV_per_Å": 4.88, "at_a_rise_of_Å": 1.18, "as_SiCl_comes_clear": {"angle_from_the_normal_deg": 1, "kinetic_energy_of_its_sideways_motion_eV": 0.0, "kinetic_energy_of_its_rotation_and_vibration_eV": 0.36, "kinetic_energy_of_the_slab_eV": 1.4, "largest_move_of_an_atom_of_the_slab_Å": 0.29}}, "tests_of_the_method": {"The frozen removal energy in r²SCAN on a Γ-centred 3×3 mesh": {"eV": 6.3, "difference_eV": 0.0, "difference_%": 0.0}, "The whole search in r²SCAN with half the time step": {"eV": 9.26, "difference_eV": -0.02, "difference_%": -0.2, "between_eV": [9.008, 9.503], "note": "The kicks that were tried don't resolve this difference."}}, "structure": {"about": "In Å, with atoms counted from 0.", "cell": [[11.531, 0.0, 0.0], [-5.766, 9.986, 0.0], [0.0, 0.0, 24.6]], "symbols": ["Si", "Si", "Si", "Si", "Si", "Si", "Si", "Si", "Si", "Si", "Si", "Si", "Si", "Si", "Si", "Si", "Si", "Si", "H", "H", "H", "H", "H", "H", "H", "H", "H", "Si", "Si", "Si", "Si", "Si", "Si", "Si", "Si", "Si", "Si", "Si", "Si", "Si", "Si", "Si", "Si", "Si", "Si", "Si", "Si", "Si", "Si", "Si", "Si", "Si", "Si", "Si", "Si", "Si", "Si", "Si", "Si", "Si", "Si", "Si", "Si", "H", "H", "H", "H", "H", "H", "H", "Cl", "H"], "positions": [[1.922, 7.767, 3.496], [5.766, 1.11, 3.496], [3.844, 4.438, 3.496], [5.766, 7.767, 3.496], [9.609, 1.11, 3.496], [7.687, 4.438, 3.496], [-1.922, 7.767, 3.496], [1.922, 1.11, 3.496], [0.0, 4.438, 3.496], [0.0, 6.658, 4.28], [3.844, 0.0, 4.28], [1.922, 3.329, 4.28], [3.844, 6.658, 4.28], [7.687, 0.0, 4.28], [5.766, 3.329, 4.28], [-3.844, 6.658, 4.28], [0.0, 0.0, 4.28], [-1.922, 3.329, 4.28], [1.922, 7.767, 2.0], [5.766, 1.11, 2.0], [3.844, 4.438, 2.0], [5.766, 7.767, 2.0], [9.609, 1.11, 2.0], [7.687, 4.438, 2.0], [-1.922, 7.767, 2.0], [1.922, 1.11, 2.0], [0.0, 4.438, 2.0], [3.843, 6.659, 6.63], [7.688, 0.001, 6.628], [5.765, 3.332, 6.629], [-3.845, 6.659, 6.63], [-5.766, 9.988, 6.63], [-1.921, 3.331, 6.629], [-0.001, 6.657, 6.629], [3.841, 0.001, 6.628], [1.919, 3.331, 6.629], [1.922, 5.549, 7.418], [-0.001, 8.878, 7.41], [3.843, 2.221, 7.409], [5.765, 5.55, 7.418], [3.844, 8.878, 7.418], [7.687, 2.221, 7.409], [-1.923, 5.549, 7.418], [-3.845, 8.878, 7.418], [-0.001, 2.22, 7.418], [5.764, 5.55, 9.77], [3.842, 8.879, 9.77], [7.696, 2.227, 9.761], [-1.923, 5.55, 9.77], [-3.845, 8.879, 9.77], [-0.001, 2.221, 9.77], [1.921, 5.55, 9.77], [-0.001, 8.868, 9.762], [3.833, 2.227, 9.762], [3.844, 4.442, 10.536], [1.923, 7.769, 10.536], [5.765, 1.112, 10.489], [7.686, 4.442, 10.536], [5.765, 7.769, 10.532], [9.609, 1.11, 10.536], [-0.001, 4.44, 10.532], [-1.925, 7.769, 10.536], [1.92, 1.11, 10.536], [1.92, 1.115, 12.028], [-0.001, 4.44, 12.026], [1.918, 7.767, 12.028], [-1.92, 7.767, 12.028], [9.609, 1.115, 12.028], [7.69, 4.439, 12.028], [3.84, 4.439, 12.028], [5.765, 1.112, 12.576], [5.765, 7.769, 12.026]], "held_atoms": [0, 1, 2, 3, 4, 5, 6, 7, 8, 9, 10, 11, 12, 13, 14, 15, 16, 17, 18, 19, 20, 21, 22, 23, 24, 25, 26], "kicked_atoms": [56, 70], "direction_of_the_kick": [0, 0, 1], "moves_of_over_0.2_Å_by_the_end_of_the_trial_at_9.622_eV": {"Si 37": [0.0, 0.0, 0.22], "Si 41": [-0.01, 0.0, 0.22], "Si 47": [-0.11, -0.03, 0.26], "Si 52": [-0.03, 0.11, 0.26], "Si 53": [0.09, -0.05, 0.24], "Si 56": [-0.13, 0.07, 3.53], "Cl 70": [0.02, -0.02, 3.89]}}, "run_times": ["r²SCAN relaxation in VASP (72 atoms): 180 s on 32 vCPUs (Intel Xeon).", "single point in VASP (r²SCAN), 7 runs (70 to 72 atoms): 38 to 464 s each on 32 vCPUs (AMD EPYC, Intel Xeon).", "single points of a free atom or molecule in VASP, in several spin states (r²SCAN), 4 runs (2 atoms): 38 to 80 s each on 16 vCPUs (AMD EPYC, Intel Xeon).", "a leg of a r²SCAN trajectory in VASP, 10 runs (72 atoms): 721 to 4,696 s each on 32 vCPUs (AMD EPYC, Intel Xeon).", "single points in VASP (r²SCAN, r²SCAN+rVV10, PBEsol, RPBE), 2 runs (70 to 72 atoms): 88 to 172 s each on 32 vCPUs (AMD EPYC).", "single points of a free atom or molecule in VASP, in several spin states (r²SCAN, r²SCAN+rVV10, PBEsol, RPBE) (2 atoms): 58 s on 16 vCPUs (Intel Xeon).", "r²SCAN single point in VASP, with Bader's charges by critic2 (72 atoms): 76 s on 32 vCPUs (Intel Xeon).", "single points in VASP (r²SCAN, HSE06), 2 runs (70 to 72 atoms): 586 to 678 s each on 32 vCPUs (AMD EPYC, Intel Xeon).", "single points of a free atom or molecule in VASP, in several spin states (r²SCAN, HSE06) (2 atoms): 70 s on 16 vCPUs (AMD EPYC)."]}